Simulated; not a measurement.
{"formula": "Sc2S3", "space_group": "P-1", "property": "Seebeck coefficient against doping and temperature", "of": {"carriers": "electrons"}, "method": {"name": "Boltzmann equation at a constant relaxation time, on HSE06's bands with spin–orbit coupling, as our own script fitted them to its levels and r²SCAN's", "program": "The DFT code and BoltzTraP2 26.3.1", "known_error": "In our only tests with gaps over 1 eV in r²SCAN, on three oxides and TiCoSb, whose gaps reach 2.2 eV, it fell short of all 14 measured coefficients, typically by a third. Our checks add no k-points between the lines that a note describes, so a value can occasionally be off by several times what they show, above all where many bands cross near an edge, as in a supercell."}, "notes": ["Each mass is that of one parabolic band with as many electrons and the same conductivity or Seebeck coefficient.", "While one sign of carrier conducts, the coefficient depends on how the relaxation time changes with energy, and not on its length. The second set of values has scattering in proportion to the density of states, which in doped crystals missed measurements by more, nearly always falling short, and sometimes had the wrong sign.", "The highest power factor is sought among the dopings of 10¹⁷ to 10²¹ per cm³ that give the coefficient the carriers' own sign, and leave the Fermi level within 0.5 eV of the gap.", "Doping only moves the Fermi level in the static crystal's bands, which is crude at 10²¹ per cm³. Phonon drag and polarons are left out, and whether the crystal can be so doped or so heated isn't calculated.", "The remaining notes are on the crystal's structure and ground state.", "The gap in r²SCAN is typically 20 to 30% too narrow, by our tests."], "caution": "Some of these results are doubtful; see the notes after them.", "values": {"net_doping_per_cm3": [1e+18, 1e+19, 1e+20, 1e+21], "seebeck_coefficient_microvolt_per_K": {"300 K": [-631, -433, -236, -55], "600 K": [-692, -493, -295, -103], "900 K": [-728, -530, -331, -138]}, "seebeck_coefficient_with_scattering_by_density_of_states_microvolt_per_K": {"300 K": [-605, -408, -217, -46], "600 K": [-675, -477, -280, -90], "900 K": [-710, -512, -313, -119]}, "seebeck_coefficient_by_axis_microvolt_per_K": {"best conducting": {"300 K": [-618, -420, -225, -52], "600 K": [-683, -485, -287, -98], "900 K": [-720, -522, -324, -132]}, "second": {"300 K": [-651, -453, -252, -58], "600 K": [-701, -503, -304, -108], "900 K": [-735, -536, -338, -143]}, "third": {"300 K": [null, null, null, null], "600 K": [null, null, null, null], "900 K": [null, null, null, -236]}}, "conductivity_over_relaxation_time_1e18_per_ohm_m_s": {"300 K": [0.029, 0.29, 2.9, 26], "600 K": [0.027, 0.27, 2.7, 24], "900 K": [0.025, 0.24, 2.4, 22]}, "conductivity_over_relaxation_time_by_axis_1e18_per_ohm_m_s": {"best conducting": {"300 K": [0.053, 0.53, 5.1, 41], "600 K": [0.045, 0.45, 4.4, 37], "900 K": [0.039, 0.39, 3.9, 34]}, "second": {"300 K": [0.035, 0.35, 3.6, 36], "600 K": [0.035, 0.35, 3.6, 33], "900 K": [0.034, 0.34, 3.3, 31]}, "third": {"300 K": [null, null, null, null], "600 K": [null, null, null, null], "900 K": [null, null, null, 0.78]}}, "fermi_level_above_the_conduction_band_bottom_eV": {"300 K": [-0.13, -0.07, 0.0, 0.12], "600 K": [-0.31, -0.19, -0.06, 0.11], "900 K": [-0.5, -0.32, -0.14, 0.09]}, "conductivity_mass_in_electron_masses": {"300 K": [0.96, 0.96, 0.97, 1.1], "600 K": [1.0, 1.0, 1.1, 1.2], "900 K": [1.1, 1.1, 1.2, 1.3]}, "seebeck_mass_in_electron_masses": {"300 K": [2.9, 2.9, 2.8, 1.9], "600 K": [2.3, 2.3, 2.3, 1.9], "900 K": [2.0, 2.0, 2.0, 1.8]}, "highest_power_factor_over_relaxation_time_1e10_W_per_m_K2_s": {"300 K": 18, "600 K": 32, "900 K": 44}, "doping_at_that_power_factor_per_cm3": {"300 K": 2e+20, "600 K": 4e+20, "900 K": 6e+20}, "seebeck_coefficient_at_that_power_factor_microvolt_per_K": {"300 K": -169, "600 K": -177, "900 K": -175}, "gap_of_these_bands_eV": 2.19}, "structure": {"cell": {"a": 6.41, "b": 6.409, "c": 12.266, "alpha": 79.98, "beta": 85.02, "gamma": 60.04}, "sites": [["Sc", "1a", 0, 0, 0], ["Sc", "1g", 0, 0.5, 0.5], ["Sc", "2i", 0.3324, 0.3327, 0], ["Sc", "2i", 0.3329, 0.8409, 0.4778], ["Sc", "2i", 0.3349, 0.7474, 0.7531], ["S", "2i", 0.0086, 0.7069, 0.8806], ["S", "2i", 0.0258, 0.1134, 0.6186], ["S", "2i", 0.3214, 0.4858, 0.6185], ["S", "2i", 0.3335, 0.0309, 0.8806], ["S", "2i", 0.343, 0.6171, 0.1213], ["S", "2i", 0.3467, 0.218, 0.3815]], "relaxed_in": "r²SCAN", "starting_structure": "a guess, made by putting other elements into another crystal's structure, and relaxing or resizing it with learned potentials"}, "ground_state": {"method": "r²SCAN", "program": "dft", "energy_above_hull_meV_per_atom": 12, "magnetic_order": "none"}, "notes_on_the_results": {"notes": ["The bands are r²SCAN's, corrected by a fit to HSE06's own levels at 37 k-points. Near the edges the fit misses a point that is left out of it by about 2 meV, on average.", "The bands have a gap of 2.19 eV, against a gap of 1.56 eV in r²SCAN with spin–orbit coupling.", "The sums count the calculated bands' states within 1.2 eV of the band edges, with BoltzTraP2's limit on the Fermi function's argument (fd._FD_XMAX) set to 60. For the second set, our script finds the mean squared velocity at each energy in bins of 0.005 meV, on up to eight randomly shifted k-meshes.", "BoltzTraP2 interpolated the bands from 1,120 k-points that symmetry leaves distinct, and misses further points near the edges by about 2 meV. The crystal's lattice planes lie up to 12.1 Å apart, so each k-point near a band edge was put on a line of 12 across the zone, at right angles to those planes. As a check, the sums were repeated with lines of half as many, and with a Fourier series that is smoother from one line to the next, each time with other random shifts. That changes the given tables of Seebeck coefficients and conductivities by 2% or less, with a coefficient's size taken as at least 86 μV/K and at most 500. The values along an axis are null wherever it conducts under 2% as well as the best, since the fit's errors of a few meV can exceed the bands' own dispersion along it.", "The values without an axis are for grains of all orientations side by side. In so low a symmetry the axes are the conductivity's principal ones, which are found anew at each doping and temperature. It can conduct under 5% as well along the third as it does at best, so the coefficient there is of little use.", "The remaining notes are on the crystal's structure and ground state.", "The crystal lies 12 meV per atom above another structure of this formula, one from the Materials Project in space group Fddd."]}, "run_times": {"this_property": ["r²SCAN+SOC single point with band energies, 12 runs (20 atoms, 24 k-points): from 18 s (bands at 4 k-points) to 1.8 min (bands at 75 k-points) on 16 vCPUs (Intel Xeon), summing to 14 min.", "Gaussian-process model of a hybrid's correction to the bands, 3 runs: 3 to 4 s each on 4 vCPUs (AMD EPYC), summing to 10 s.", "HSE06+SOC single point with band energies, 3 runs (20 atoms, 12 k-points, light settings): from 94 s (bands at 9 k-points) to 3.2 min (bands at 12 k-points) on 32 vCPUs (Intel Xeon), summing to 7.4 min.", "r²SCAN+SOC single point with band energies, 7 runs (20 atoms, 24 k-points): from 62 s to 92 s (both of those: bands at 78 k-points) on 16 vCPUs (Intel Xeon), summing to 8.7 min.", "BoltzTraP2, band interpolation and Boltzmann transport, 3 runs (20 atoms, 12 bands): from 22 s (808 irreducible k-points) to 25 s (1,120 irreducible k-points) on 4 vCPUs (AMD EPYC), summing to 69 s.", "Together these used 10 vCPU-hours."]}}